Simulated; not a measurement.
{"formula": "YMg11Rh", "space_group": "C2/m", "property": "optical response and colour of a metal", "method": {"name": "r²SCAN", "program": "dft", "known_error": "In our tests on 21 metals, its reflectance near 633 nm missed the measured one by 4 percentage points in the median, but by 19 to 28 in copper, TiN and AuAl₂, and in an earlier test by 38 in VN."}, "notes": ["The spectrum is that of independent particles, without local fields or spin–orbit coupling. The free electrons' damping isn't calculated, but taken as 0.1 eV. The transitions between bands are smeared by 0.1 eV, and their lifetimes, which would smooth peaks and dips, are left out.", "A reflectance is a flat surface's at normal incidence, and the colour is that of its mirror reflection in daylight. They and ε are means over polarisations. The film is free-standing and has that mean ε, and the sunlight is AM1.5G. The sphere is far smaller than the wavelength, and a value for a range is a mean over photon energy. The dip is the lowest clear local minimum from 390 to 750 nm, and its place is only rough.", "The lowest plasmon is taken as the first energy at which ε₁ rises through zero with an ε₂ under 2, or under 5 if that zero is sharp. The strongest peak of energy loss can lie far higher. Over 8 eV ε₁ often grazes zero, so the plasmon can be many eV wide, and another zero could have counted. Its energy hasn't been tested against measurement."], "values": {"unscreened_plasma_energy_of_free_electrons_eV": 4.2, "least_unscreened_plasma_energy_over_polarisations_eV": 4.09, "polarisation_of_plasmon_and_onset": "none, as they are those of the mean ε", "lowest_plasmon_eV": 11.29, "interband_onset_eV": null, "reflectance_percent": {"450 nm": 69, "550 nm": 65, "633 nm": 66, "650 nm": 67}, "permittivity_at_633_nm": {"ε1": -11, "ε2": 18}, "dip_in_reflectance": {"wavelength_nm": 570, "reflectance_percent": 65}, "interband_ε2": {"0.5 eV": 110, "0.75 eV": 64, "1 eV": 38, "1.25 eV": 25, "1.5 eV": 22, "2 eV": 18, "3 eV": 9.3, "5 eV": 2.3}, "plasmonic_quality_−ε1/ε2_at_633_nm": 0.6, "colour_CIELAB": {"L*": 85, "a*": 1, "b*": -3, "C*": 3}, "sunlight_absorbed_by_an_opaque_piece_percent": 28, "daylight_through_a_10_nm_film_percent": 23, "width_of_hyperbolic_range_eV": 0.0, "absorption_of_a_small_sphere_in_water_um2_per_um3": {"400 to 700 nm": 15, "700 to 1350 nm": 4.3}, "mean_interband_ε2_from_800_to_2500_nm": 46}, "structure": {"cell": {"a": 5.69, "b": 14.172, "c": 7.606, "beta": 111.55}, "sites": [["Y", "2a", 0, 0, 0], ["Mg", "2c", 0, 0, 0.5], ["Mg", "4e", 0.25, 0.25, 0], ["Mg", "8j", 0.0944, 0.3983, 0.2197], ["Mg", "8j", 0.1986, 0.1657, 0.3605], ["Rh", "2d", 0, 0.5, 0.5]], "relaxed_in": "r²SCAN", "starting_structure": "a calculated one from the Alexandria database"}, "ground_state": {"method": "r²SCAN", "program": "dft", "energy_above_hull_meV_per_atom": 36, "magnetic_order": "none"}, "notes_on_the_results": {"notes": ["The free electrons' plasma energy is 4.20 eV (4.3 perpendicular to the bc plane, 4.2 along c and 4.1 along b). With the transitions between bands, the lowest plasmon lies at 11.29 eV, where the mean ε₁ rises through zero and ε₂, with the free electrons' part, is 0.30.", "The mean ε₂ of the transitions between bands is already over 1 at 0.3 eV, the lowest energy that is looked at, so no onset is given. A clear window, in which it stays under 1 just above the plasmon, is looked for only where the plasmon lies under 5 eV.", "At 633 nm, depending on the polarisation, the reflectance runs from 64 to 68%, a contrast of 4 points.", "The absorption of a small sphere of it in water has no strong, clear peak between 0.5 and 5 eV, but rises to 216 μm² per μm³ by 5 eV. The sphere's plasmon needs ε₁ near −3.5 and a small ε₂."]}, "run_times": {"this_property": ["r²SCAN single point with independent-particle optics (13 atoms, 240 k-points, 163 bands, k·p interpolation between the k-points): 54 s on 16 vCPUs (AMD EPYC)."]}}